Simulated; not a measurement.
{"formula": "CaGe3Se4", "space_group": "Pm", "property": "electric field gradients and quadrupole couplings", "method": {"name": "r²SCAN+rVV10", "program": "dft", "known_error": "In our tests on 74 crystals, 83 quadrupole couplings of various elements lay typically 10% from the measured ones, and within 25% four times in five, though small ones can be far off."}, "notes": ["The gradients are for atoms at rest. Vzz is the tensor's principal value of largest size. A coupling is the size of eQVzz/h, for the isotope's tabulated quadrupole moment Q (Stone, IAEA, INDC(NDS)-0833, 2021). A site's number counts its element's sites in the structure's order."], "caution": "The crystal's structure or ground state is in some doubt; see the notes after the results.", "structure": {"cell": {"a": 4.184, "b": 3.975, "c": 11.604, "beta": 90.75}, "sites": [["Ca", "1a", 0, 0, 0], ["Ge", "1a", -0.0306, 0, 0.4973], ["Ge", "1b", 0.5233, 0.5, 0.762], ["Ge", "1b", 0.4927, 0.5, 0.2655], ["Se", "1a", 0.0788, 0, 0.2574], ["Se", "1a", 0.9308, 0, 0.746], ["Se", "1b", 0.5024, 0.5, 0.9868], ["Se", "1b", 0.5601, 0.5, 0.4865]], "relaxed_in": "r²SCAN+rVV10", "starting_structure": "a calculated one from the Open Quantum Materials Database"}, "values": {"sites": {"Ca": {"Vzz_1e21_V_per_m2": 1.27, "asymmetry": 0.58, "Vzz_axis": "at 87° to its shortest bond (to Se)", "isotope": "43Ca", "quadrupole_coupling_size_MHz": 1.26, "highest_NQR_line_MHz": 0.259}, "Ge1": {"Vzz_1e21_V_per_m2": 5.43, "asymmetry": 0.48, "isotope": "73Ge", "quadrupole_coupling_size_MHz": 25.7, "highest_NQR_line_MHz": 4.21}, "Ge2": {"Vzz_1e21_V_per_m2": -2.35, "asymmetry": 0.43, "isotope": "73Ge", "quadrupole_coupling_size_MHz": 11.2, "highest_NQR_line_MHz": 1.83}, "Ge3": {"Vzz_1e21_V_per_m2": -3.27, "asymmetry": 0.07, "isotope": "73Ge", "quadrupole_coupling_size_MHz": 15.5, "highest_NQR_line_MHz": 2.58}, "Se1": {"Vzz_1e21_V_per_m2": -12.0, "asymmetry": 0.37}, "Se2": {"Vzz_1e21_V_per_m2": -11.6, "asymmetry": 0.56}, "Se3": {"Vzz_1e21_V_per_m2": 20.4, "asymmetry": 0.18}, "Se4": {"Vzz_1e21_V_per_m2": -6.81, "asymmetry": 0.56}}}, "ground_state": {"method": "r²SCAN+rVV10", "program": "dft", "energy_above_hull_meV_per_atom": 65, "magnetic_order": "none"}, "notes_on_the_results": {"notes": ["The remaining notes are on the crystal's structure and ground state.", "The crystal's relaxation moved far from the starting structure.", "At its size, the gap in r²SCAN+rVV10 is typically 20 to 40% too narrow, by our tests, and can be under half the real one."]}, "run_times": {"this_property": ["r²SCAN+rVV10 single point with electric field gradients (8 atoms, 196 k-points): 28 s on 4 vCPUs (AMD EPYC)."]}}